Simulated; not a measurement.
{"formula": "HfZr2Ni2AuZn3", "space_group": "Amm2", "property": "relaxed structure and formation energy", "method": {"name": "r²SCAN", "program": "our DFT code", "known_error": "On alloys and other crystals with few anions or none in our tests, it missed measured formation enthalpies by 0.05 eV per atom and volumes by 1.5% on average. Its competing phases and elements may have used any of our builds. Put on one zero, their energies agreed within 0.13 meV per atom in nine of ten, but about one magnetic run in fifty ended in another state."}, "notes": ["A learned potential took the relaxation's first steps, and DFT finished it. No distortion of lower symmetry was looked for, except any that an order of spins or orbitals brings, so the crystal may be unstable against one.", "The values with spin–orbit coupling rest on a further run, with no atom moved. All the others leave it out. In our tests on six compounds, our DFT code and VASP differed by 0.01 eV per atom on average in the coupling's effect on the formation energy.", "The hull is built from a list of measured and predicted phases of these elements, in the same method. Most of those were relaxed by a learned potential and then loosely by DFT, which in a few left the potential's cell as it was.", "In our tests the cohesive energies of 22 transition metals missed by 0.4 eV per atom on average, and a compound carries its elements' errors in proportion.", "The states at the Fermi level are averaged over about 0.1 eV.", "A label such as Zn1 counts that element's sites, in the structure's order.", "Our list of phases has no other structure of this formula, so none was compared."], "structure": {"cell": {"a": 3.425, "b": 12.126, "c": 7.028}, "sites": [["Hf", "2a", 0, 0, 0], ["Zr", "4d", 0, 0.2048, 0.3867], ["Ni", "4e", 0.5, 0.1656, 0.0902], ["Au", "2a", 0, 0, 0.5921], ["Zn", "2b", 0.5, 0, 0.3121], ["Zn", "4e", 0.5, 0.1388, 0.7308]], "relaxed_in": "r²SCAN", "before_relaxation": {"source": "a calculated one from the Open Quantum Materials Database", "space_group": "Amm2", "cell": {"a": 3.443, "b": 12.255, "c": 7.09}, "sites": [["Hf", "2a", 0, 0, 0], ["Zr", "4d", 0, 0.2041, 0.3877], ["Ni", "4e", 0.5, 0.1658, 0.0913], ["Au", "2a", 0, 0, 0.593], ["Zn", "2b", 0.5, 0, 0.3118], ["Zn", "4e", 0.5, 0.1395, 0.7318]]}}, "values": {"formation_energy_eV_per_atom": -0.469, "energy_above_hull_meV_per_atom": 5, "cohesive_energy_eV_per_atom": 4.35, "band_gap_eV": 0.0, "states_at_fermi_level_per_eV_per_atom": 0.56, "unenhanced_sommerfeld_coefficient_mJ_per_K2_per_mol_of_atoms": 1.32, "density_g_per_cm3": 9.91, "volume_Å3_per_atom": 16.22, "magnetic_order": "none", "formation_energy_with_spin_orbit_eV_per_atom": -0.48, "band_gap_with_spin_orbit_eV": 0.0, "states_at_fermi_level_with_spin_orbit_per_eV_per_atom": 0.56, "dimensions_of_bonding": 3, "is_polar": true, "nearest_neighbours_Å": {"Ni–Zn": 2.54, "Au–Zn": 2.59, "Hf–Ni": 2.71, "Zr–Ni": 2.73}, "neighbours": {"Hf": "4 Ni at 2.71 Å, 6 Zn (2 at 2.78 and 4 at 3.06 Å), 1 Au at 2.87 Å and 2 Hf at 3.43 Å", "Zr": "4 Ni (2 at 2.73 and 2 at 2.74 Å), 6 Zn (2 at 2.78, 2 at 3.06 and 2 at 3.07 Å), 1 Au at 2.87 Å and 2 Zr at 3.43 Å", "Ni": "3 Zn (1 at 2.54, 1 at 2.55 and 1 at 2.57 Å), 2 Hf at 2.71 Å and 4 Zr (2 at 2.73 and 2 at 2.74 Å)", "Au": "6 Zn (4 at 2.59 and 2 at 2.61 Å), 1 Hf at 2.87 Å and 2 Zr at 2.87 Å", "Zn1": "2 Ni at 2.54 Å, 2 Au at 2.61 Å, 2 Hf at 2.78 Å and 4 Zr at 3.06 Å", "Zn2": "2 Ni at 2.55 and 2.57 Å, 2 Au at 2.59 Å, 4 Zr (2 at 2.78 and 2 at 3.07 Å) and 2 Hf at 3.06 Å"}, "shortest_distances_of_other_pairs_Å": {"Zn–Zn": 3.37, "Ni–Ni": 3.43, "Au–Au": 3.43, "Hf–Zr": 3.67}, "lowest_mixture_of_other_formulas": [{"formula": "Zr3Ni2AuZn3", "space_group": "P-62m", "share_of_atoms": 0.5, "formation_energy_eV_per_atom": -0.477, "structure_is_from": "OQMD"}, {"formula": "HfNiZn", "space_group": "P-62m", "share_of_atoms": 0.333, "formation_energy_eV_per_atom": -0.44, "structure_is_from": "Alexandria"}, {"formula": "ZrAuZn", "space_group": "P6_3/mmc", "share_of_atoms": 0.167, "formation_energy_eV_per_atom": -0.536, "structure_is_from": "Alexandria"}], "energy_above_that_mixture_meV_per_atom": 5}, "notes_on_the_results": {"notes": ["The formation energy is relative to hcp Hf, ω-Zr (lower in r²SCAN than its usual form), ferromagnetic fcc Ni, fcc Au and hcp Zn.", "No lower state came from starting with parallel or opposed spins."]}, "run_times": {"relaxation_and_ground_state": ["The learned potential PET-OMat, first guess at the structure, which DFT may not use (9 atoms): 7 s on 4 vCPUs (AMD EPYC).", "Our DFT code, r²SCAN single point, 8 runs (9 atoms): from 16 s (250 k-points, light settings) to 39 s (600 k-points) on 4 vCPUs (AMD EPYC), summing to 3.6 min.", "Our DFT code, r²SCAN single point, 4 runs (18 atoms, spin-polarised, light settings): from 19 s (5×5×5 k-mesh) to 26 s (112 k-points) on 16 vCPUs, summing to 92 s.", "Our DFT code, r²SCAN relaxation (9 atoms, 256 k-points, 5 steps): 10 s on 16 vCPUs (AMD EPYC).", "Our DFT code, r²SCAN single point with band energies (9 atoms, 288 k-points, bands at 256 k-points): 19 s on 16 vCPUs (AMD EPYC).", "Our DFT code, r²SCAN single point with density of states (9 atoms, 144 k-points, 1,152-point k-mesh for the density of states): 10 s on 16 vCPUs (AMD EPYC).", "Our DFT code, r²SCAN+SOC single point with density of states (9 atoms, 144 k-points, 1,152-point k-mesh for the density of states): 48 s on 16 vCPUs (AMD EPYC).", "Together these used 63 vCPU-minutes."]}}